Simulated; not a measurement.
{"formula": "Cu3V2F12·12H2O", "space_group": "P-1", "property": "Bader charges", "method": {"name": "r²SCAN+U (U = 1 eV on V), with Bader's analysis of the density", "program": "our DFT code", "known_error": "In our tests on over 100 crystals, our DFT code's and VASP's mean charges of an element differed by 0.01 e in the median, and by about 0.3 e at most, in perchlorates, where our DFT code's match a calculation with all the electrons."}, "notes": ["A Bader charge is not an oxidation state: in a salt it's usually smaller, and in an alloy it also counts how the atoms share the space.", "Our own script averages the atoms' charges, and gives any maximum of the density on a bond between two like atoms of a non-metal or metalloid to those atoms.", "The remaining notes are on the crystal's structure and ground state.", "r²SCAN+U can choose the wrong magnetic order, or give one to a crystal that really has none."], "caution": "The crystal's structure or ground state is in some doubt; see the notes after the results.", "values": {"mean_charges_e": {"Cu": 1.33, "V": 2.11, "O": -1.22, "H": 0.65, "F": -0.77}, "mean_basin_volumes_Å3": {"Cu": 9.3, "V": 7.8, "O": 16.0, "H": 1.6, "F": 14.6}}, "structure": {"cell": {"a": 7.455, "b": 7.535, "c": 8.069, "alpha": 88.41, "beta": 90, "gamma": 86.58}, "sites": [["Cu", "1a", 0, 0, 0], ["Cu", "1e", 0.5, 0.5, 0], ["Cu", "1f", 0.5, 0, 0.5], ["V", "1d", 0.5, 0, 0], ["V", "1g", 0, 0.5, 0.5], ["O", "2i", 0.0105, 0.7586, 0.9083], ["O", "2i", 0.096, 0.923, 0.2155], ["O", "2i", 0.2546, 0.0194, 0.5805], ["O", "2i", 0.262, 0.466, 0.8989], ["O", "2i", 0.4037, 0.4252, 0.216], ["O", "2i", 0.4669, 0.7492, 0.4508], ["H", "2i", -0.0047, 0.7593, 0.787], ["H", "2i", 0.1027, 0.794, 0.2401], ["H", "2i", 0.1118, 0.674, 0.9336], ["H", "2i", 0.1706, 0.1043, 0.5207], ["H", "2i", 0.2181, 0.9646, 0.2273], ["H", "2i", 0.221, 0.3484, 0.9265], ["H", "2i", 0.2514, 0.0493, 0.6986], ["H", "2i", 0.2658, 0.4741, 0.7756], ["H", "2i", 0.2864, 0.4841, 0.2416], ["H", "2i", 0.3781, 0.6838, 0.5123], ["H", "2i", 0.392, 0.2953, 0.223], ["H", "2i", 0.4266, 0.333, 0.5569], ["F", "2i", 0.0477, 0.2654, 0.4188], ["F", "2i", 0.0848, 0.5892, 0.2896], ["F", "2i", 0.2542, 0.4947, 0.5835], ["F", "2i", 0.2786, 0.0953, 0.8948], ["F", "2i", 0.3958, 0.7787, 0.0301], ["F", "2i", 0.4011, 0.0776, 0.2217]], "relaxed_in": "r²SCAN+U (U = 1 eV on V)", "starting_structure": "a measured one from the Crystallography Open Database"}, "ground_state": {"method": "r²SCAN+U", "program": "our DFT code", "energy_above_hull_meV_per_atom": 0, "magnetic_order": "ferrimagnetic", "kind_of_order_is_decided_in_this_method": false}, "notes_on_the_results": {"notes": ["The remaining notes are on the crystal's structure and ground state.", "The magnetic order is undecided, since the lowest states are too close to rank with confidence.", "The crystal has moments on Cu, which has no U, and in our tests on such compounds the gap in r²SCAN+U was typically a third of HSE06's."]}, "run_times": {"this_property": ["Our DFT code, r²SCAN+U single point with Bader charges, with its SCF unconverged (53 atoms, 96 k-points, spin-polarised): 10 min on 16 vCPUs (AMD EPYC).", "Our DFT code, r²SCAN+U single point with Bader charges, stopped by an error (53 atoms, 96 k-points, spin-polarised): 6.3 min on 32 vCPUs (AMD EPYC).", "Our DFT code, r²SCAN+U single point with Bader charges (53 atoms, 96 k-points, spin-polarised): 4.0 min on 16 vCPUs (AMD EPYC).", "Together these used 7.2 vCPU-hours."]}}